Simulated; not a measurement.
{"formula": "Mg4IrPt3", "space_group": "P4/mmm", "property": "Bader charges", "method": {"name": "r²SCAN, with Bader's analysis of the density", "program": "our DFT code", "known_error": "In our tests on over 100 crystals, our DFT code's and VASP's mean charges of an element differed by 0.01 e in the median, and by about 0.3 e at most, in perchlorates, where our DFT code's match a calculation with all the electrons."}, "notes": ["A Bader charge is not an oxidation state: in a salt it's usually smaller, and in an alloy it also counts how the atoms share the space.", "Our own script averages the atoms' charges, and gives any maximum of the density on a bond between two like atoms of a non-metal or metalloid to those atoms.", "Electrons between the atoms, as in an electride, count as an atom's unless the density has a maximum there.", "The values leave out spin–orbit coupling."], "caution": "The crystal's structure or ground state is in some doubt; see the notes after the results.", "structure": {"cell": {"a": 3.149, "c": 12.268}, "sites": [["Mg", "2g", 0, 0, 0.1205], ["Mg", "2g", 0, 0, 0.3739], ["Ir", "1c", 0.5, 0.5, 0], ["Pt", "1d", 0.5, 0.5, 0.5], ["Pt", "2h", 0.5, 0.5, 0.2488]], "relaxed_in": "r²SCAN", "starting_structure": "a calculated one from the Alexandria database"}, "values": {"mean_charges_e": {"Mg": 1.63, "Ir": -1.73, "Pt": -1.59}, "mean_basin_volumes_Å3": {"Mg": 5.0, "Ir": 25.4, "Pt": 25.5}}, "ground_state": {"method": "r²SCAN", "program": "our DFT code", "energy_above_hull_meV_per_atom": 26, "magnetic_order": "none"}, "notes_on_the_results": {"notes": ["The remaining notes are on the crystal's structure and ground state.", "Another structure of this formula, one built by analogy with a form of Li₃Mg₄Ir, in space group P4/mmm too but with its atoms arranged differently, lies 13 meV per atom below the crystal."]}, "run_times": {"this_property": ["Our DFT code, r²SCAN single point with Bader charges (8 atoms, 726 k-points): 18 s on 4 vCPUs (AMD EPYC)."]}}